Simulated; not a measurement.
{"formula": "YCuAl", "space_group": "P-62m", "property": "phonon spectrum", "method": {"name": "harmonic phonons by finite displacements in r²SCAN", "program": "The DFT code for the forces and phonopy 4.13 for the interpolation, with our own scripts for the force constants and sums", "known_error": "In our tests on crystals that r²SCAN makes metals without moments, the entropy at 298 K was typically 2% from the measured one and at worst 13% too low (13 crystals), the highest optical frequency at Γ, without any longitudinal shift, typically 4% and at worst 14% (14), and the zone's boundary wasn't tested."}, "notes": ["The force constants are from frozen waves at 6 distinct wavevectors, on a superlattice that is at least 14 Å across.", "The electrons are smeared by 0.15 eV, which weakens any anomaly that comes from the Fermi surface.", "The sums over the modes are given whether or not the crystal survives to each temperature, and leave out anharmonicity, thermal expansion and the electrons' part.", "The k-points can move a metal's low modes far: in our tests a denser mesh raised one by half in one metal, and made a large imaginary one real in another.", "An instability that the Fermi surface causes between the calculated wavevectors could be missed, as could a weak one to a uniform strain.", "The Debye temperature is that of a Debye spectrum with the same mean frequency, and can lie far from the usual one, which rests on the sound waves.", "The dispersion's lines are in the reciprocal axes of the conventional cell, and run from Γ up to the wave that doubles the primitive cell. A point with * is interpolated, which is least sure for the lowest branches, and can make a real mode imaginary."], "caution": "The crystal's structure or ground state is in some doubt; see the notes after the results.", "values": {"has_imaginary_modes": false, "highest_frequency_cm-1": 307, "optical_frequencies_at_gamma_cm-1": [110, 110, 124, 124, 125, 137, 137, 146, 146, 155, 159, 159, 167, 167, 170, 231, 231, 234, 247, 247, 251, 251, 282, 284], "frequencies_at_zone_boundary_cm-1": {"M": [70, 77, 82, 92, 97, 113, 115, 123, 137, 142, 151, 152, 158, 160, 162, 163, 164, 169, 220, 229, 230, 246, 246, 252, 253, 277, 291], "A": [87, 87, 94, 115, 115, 125, 127, 127, 136, 136, 142, 142, 142, 152, 156, 156, 172, 186, 218, 218, 221, 252, 252, 265, 268, 268, 295], "L": [91, 91, 93, 99, 100, 105, 113, 127, 128, 134, 143, 149, 153, 156, 159, 174, 175, 178, 223, 224, 236, 242, 242, 264, 266, 274, 306]}, "dispersion_cm-1": {"(ζ, 0, 0)": {"ζ = 0": [0, 0, 0, 110, 110, 124, 124, 125, 137, 137, 146, 146, 155, 159, 159, 167, 167, 170, 231, 231, 234, 247, 247, 251, 251, 282, 284], "ζ = 1/4*": [39, 46, 68, 99, 102, 114, 124, 129, 136, 140, 144, 151, 157, 160, 161, 165, 167, 169, 225, 230, 233, 247, 248, 250, 251, 280, 288], "ζ = 1/2": [70, 77, 82, 92, 97, 113, 115, 123, 137, 142, 151, 152, 158, 160, 162, 163, 164, 169, 220, 229, 230, 246, 246, 252, 253, 277, 291]}, "(ζ, ζ, 0)": {"ζ = 0": [0, 0, 0, 110, 110, 124, 124, 125, 137, 137, 146, 146, 155, 159, 159, 167, 167, 170, 231, 231, 234, 247, 247, 251, 251, 282, 284], "ζ = 1/3*": [76, 83, 83, 97, 97, 100, 125, 125, 126, 146, 154, 154, 156, 160, 160, 162, 165, 165, 222, 222, 231, 250, 250, 250, 250, 276, 292], "ζ = 1/2": [70, 77, 82, 92, 97, 113, 115, 123, 137, 142, 151, 152, 158, 160, 162, 163, 164, 169, 220, 229, 230, 246, 246, 252, 253, 277, 291]}, "(0, 0, ζ)": {"ζ = 0": [0, 0, 0, 110, 110, 124, 124, 125, 137, 137, 146, 146, 155, 159, 159, 167, 167, 170, 231, 231, 234, 247, 247, 251, 251, 282, 284], "ζ = 1/4": [72, 72, 89, 105, 105, 120, 120, 121, 127, 149, 149, 151, 151, 156, 156, 159, 168, 173, 225, 225, 230, 249, 249, 259, 259, 273, 291], "ζ = 1/2": [87, 87, 94, 115, 115, 125, 127, 127, 136, 136, 142, 142, 142, 152, 156, 156, 172, 186, 218, 218, 221, 252, 252, 265, 268, 268, 295]}}, "density_of_states": {"bin_width_cm-1": 20, "percent_of_modes": [0, 0, 1, 3, 10, 10, 10, 20, 12, 1, 0, 11, 12, 7, 2, 1]}, "mean_frequency_cm-1": 170, "mean_frequency_by_element_cm-1": {"Y": 135, "Cu": 138, "Al": 238}, "debye_temperature_of_the_mean_frequency_K": 327, "widest_gap_cm-1": 32, "branch_groups": [{"branches": 18, "range_cm-1": [0, 186], "kinetic_energy_percent": {"Cu": 48, "Y": 47}}, {"branches": 9, "range_cm-1": [218, 307], "kinetic_energy_percent": {"Al": 90}}], "zero_point_energy_meV_per_atom": 31.7, "vibrational_free_energy_meV_per_atom": {"50 K": 31, "100 K": 28, "200 K": 10, "298 K": -19, "600 K": -150, "1000 K": -383}, "vibrational_entropy_J_per_K_mol_atoms": {"50 K": 2.7, "100 K": 10.3, "200 K": 23.5, "298 K": 32.5, "600 K": 49.4, "1000 K": 62.0}, "isochoric_heat_capacity_J_per_K_mol_atoms": {"50 K": 6.5, "100 K": 15.5, "200 K": 21.8, "298 K": 23.4, "600 K": 24.6, "1000 K": 24.8}, "isochoric_specific_heat_at_298_K_J_per_g_K": 0.392, "mean_on_site_force_constant_N_per_m": {"Y": 105, "Cu": 78, "Al": 93}, "rms_displacement_along_one_axis_at_298_K_Å": {"Y": 0.082, "Cu": 0.092, "Al": 0.086}, "rms_displacement_along_one_axis_at_0_K_Å": {"Y": 0.04, "Cu": 0.046, "Al": 0.053}, "rms_displacement_by_axis_at_298_K_Å": {"Y": {"c": 0.088, "perpendicular to c": 0.08}, "Cu": {"c": 0.089, "perpendicular to c": 0.094}, "Al": {"c": 0.086, "perpendicular to c": 0.086}}}, "structure": {"cell": {"a": 7.034, "c": 3.995}, "sites": [["Y", "3f", 0.4147, 0, 0], ["Cu", "1a", 0, 0, 0], ["Cu", "2d", "1/3", "2/3", 0.5], ["Al", "3g", 0.7668, 0, 0.5]], "relaxed_in": "r²SCAN", "starting_structure": "a calculated one from the Materials Project"}, "ground_state": {"method": "r²SCAN", "program": "dft", "energy_above_hull_meV_per_atom": 0, "magnetic_order": "none"}, "notes_on_the_results": {"notes": ["The zone's boundary is listed only where a wave doubles the cell. The softest mode there has 52% of its kinetic energy on Y and 45% on Cu, and moves the atoms mostly perpendicular to c.", "The remaining notes are on the crystal's structure and ground state.", "Learned potentials relaxed some other structures of this formula and put them higher, and DFT didn't calculate them, so one may still be lower."]}, "run_times": {"this_property": ["r²SCAN single point (9 atoms, 768 k-points): 29 s on 4 vCPUs (AMD EPYC).", "r²SCAN single point, 39 runs: from 25 s (9 atoms, 768 k-points) to 3.7 min (36 atoms, 192 k-points) on 16 vCPUs (AMD EPYC), summing to 57 min.", "phonopy, phonon spectrum and thermal properties from given force constants (9 atoms): 2 s on 4 vCPUs (AMD EPYC).", "phonopy, phonon density of states from given force constants (9 atoms): 2 s on 4 vCPUs (AMD EPYC).", "phonopy, phonon dispersion from given force constants (9 atoms): 2 s on 4 vCPUs (AMD EPYC).", "Together these used 15 vCPU-hours."]}}